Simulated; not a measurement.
{"formula": "Sr2HfO4", "space_group": "I4/mmm", "property": "elastic stiffness", "method": {"name": "r²SCAN, from the stresses under strains of about 1% with the atoms relaxed, at 0 K", "program": "dft", "known_error": "In our tests of r²SCAN on semiconductors and insulators without moments, the bulk modulus was typically 6% from the measured one (167 crystals), and the shear modulus 4%, mostly too high (57)."}, "notes": ["The constants are the independent ones, in Voigt's notation, with x along a and y in the plane of a and b.", "The first three moduli are a polycrystal's, as Hill's means of Reuss's and Voigt's bounds, and they give the sound speeds and the Debye temperature. The hydrostatic bulk modulus is a single crystal's, in the limit of zero pressure. The minimum conductivity is Cahill's estimate of what vibrations alone would carry in the same solid fully disordered, at high temperature, and isn't the crystal's.", "An elastically stable crystal can still have unstable vibrations.", "The values leave out spin–orbit coupling.", "The remaining notes are on the crystal's structure and ground state.", "The gap in r²SCAN is typically 20 to 30% too narrow, by our tests."], "caution": "The crystal's structure or ground state is in some doubt; see the notes after the results.", "structure": {"cell": {"a": 4.09, "c": 12.745}, "sites": [["Sr", "4e", 0, 0, 0.3526], ["Hf", "2a", 0, 0, 0], ["O", "4c", 0, 0.5, 0], ["O", "4e", 0, 0, 0.1643]], "relaxed_in": "r²SCAN", "starting_structure": "a calculated one from the Materials Project"}, "values": {"bulk_modulus_GPa": 133, "shear_modulus_GPa": 77.4, "young_modulus_GPa": 195, "poisson_ratio": 0.26, "elastically_stable": true, "elastic_constants_GPa": {"C11": 280, "C12": 48.6, "C13": 73.4, "C33": 248, "C44": 65.8, "C66": 62.2}, "density_g_per_cm3": 6.51, "hydrostatic_bulk_modulus_GPa": 133, "bulk_modulus_bounds_GPa": [133, 133], "shear_modulus_bounds_GPa": [75.3, 79.6], "universal_anisotropy_index": 0.29, "bulk_over_shear_modulus": 1.72, "young_moduli_along_x_y_z_GPa": [255, 255, 215], "linear_compressibilities_along_x_y_z_per_TPa": [2.47, 2.47, 2.57], "longitudinal_sound_speed_km_per_s": 6.03, "transverse_sound_speed_km_per_s": 3.45, "mean_sound_speed_km_per_s": 3.83, "debye_temperature_K": 460, "minimum_lattice_thermal_conductivity_W_per_m_K": 1.2}, "ground_state": {"method": "r²SCAN", "program": "dft", "energy_above_hull_meV_per_atom": 25, "magnetic_order": "none"}, "notes_on_the_results": {"notes": ["The remaining notes are on the crystal's structure and ground state.", "Another structure of this formula, one from the Materials Project in space group P4_2/ncm, lies 13 meV per atom below the crystal."]}, "run_times": {"this_property": ["r²SCAN relaxation in a fixed cell for the elastic constants, 2 runs (7 atoms, 200 k-points): 11 s (4 steps) and 12 s (5 steps) on 16 vCPUs (AMD EPYC).", "r²SCAN relaxation in a fixed cell for the elastic constants, 3 runs (7 atoms, 200 k-points): from 8 s (1 step) to 17 s (4 steps) on 4 vCPUs (AMD EPYC), summing to 40 s.", "Together these used 8.8 vCPU-minutes."]}}